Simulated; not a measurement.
{"formula": "La2Rh2Sn", "space_group": "C2/c", "property": "Bader charges", "method": {"name": "r²SCAN, with Bader's analysis of the density", "program": "our DFT code", "known_error": "In our tests on over 100 crystals, our DFT code's and VASP's mean charges of an element differed by 0.01 e in the median, and by about 0.3 e at most, in perchlorates, where our DFT code's match a calculation with all the electrons."}, "notes": ["A Bader charge is not an oxidation state: in a salt it's usually smaller, and in an alloy it also counts how the atoms share the space.", "Our own script averages the atoms' charges, and gives any maximum of the density on a bond between two like atoms of a non-metal or metalloid to those atoms.", "Electrons between the atoms, as in an electride, count as an atom's unless the density has a maximum there.", "The values leave out spin–orbit coupling."], "values": {"mean_charges_e": {"La": 1.37, "Rh": -1.16, "Sn": -0.42}, "mean_basin_volumes_Å3": {"La": 22.4, "Rh": 23.4, "Sn": 25.8}}, "structure": {"cell": {"a": 10.322, "b": 5.704, "c": 8.272, "beta": 105.18}, "sites": [["La", "8f", 0.1471, 0.1633, 0.1484], ["Rh", "8f", 0.1362, 0.366, 0.5014], ["Sn", "4e", 0, 0.6557, 0.25]], "relaxed_in": "r²SCAN", "starting_structure": "a calculated one from the Alexandria database"}, "ground_state": {"method": "r²SCAN", "program": "our DFT code", "energy_above_hull_meV_per_atom": 6, "magnetic_order": "none"}, "run_times": {"this_property": ["Our DFT code, r²SCAN single point with Bader charges (10 atoms, 405 k-points): 21 s on 16 vCPUs (AMD EPYC)."]}}